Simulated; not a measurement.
{"molecule": "Ru(O2CH)2", "what": "The cross section and rate for the ionisation of bis(formato)ruthenium by electrons, with its polarisability, in the gas", "formula": "C2H2O4Ru", "ligands": {"O2CH": "formato"}, "about": "Each species is calculated as one molecule in vacuum, in its lowest form found. Molecules are chosen to fill series, and some have never been made.", "series": ["The ions of M(O2CH)2, in the gas", "The ions of RuX2, in the gas", "The ions of Ru(O2CH)ₙ, in the gas"], "method": {"structure": "The lowest form found of the neutral, a triplet, from starts that the learned potential OrbMol-v2 proposed. It was relaxed in ωB97X-D3(BJ), in PySCF.", "cross_section": "The binary-encounter-Bethe (BEB) model of Kim and Rudd (Phys. Rev. A 50, 3954), a formula with no fitted constant, on the binding and kinetic energies of Hartree–Fock orbitals from PySCF 2.15.1. Those are in def2-TZVP. The level with the largest share (98%) of the orbital that ωB97X-D3(BJ)'s ion lacks is moved to ωB97M-V's vertical ionisation energy, as is any that lies above that, and the others keep Hartree–Fock's energies, which are often too deep. The rates depend strongly on those levels, so they're rougher than the peak. It's the total over all the ions that a collision gives, but leaves out excitation followed by autoionisation. Orbitals of like energies are listed together. Atoms beyond Ne have that basis uncontracted, and SBKJC core potentials, after Huo and Kim (Chem. Phys. Lett. 319, 576). Ionisation from those cores is left out.", "on_G₀W₀'s_levels": "The same sum, on ωB97X-D3(BJ)'s orbitals in that basis, with their binding energies from PySCF's G₀W₀ (density-fitted, by analytic continuation), and with no level moved. Each estimates a band of the photoelectron spectrum, without spin–orbit coupling, though beyond about 20 eV a real band often breaks up into satellites. Levels that DFT puts deeper than 40 eV only keep DFT's energies, and are marked so. A level's make-up is Löwdin's, in the free atoms' orbitals. Each spin has levels of its own, which only roughly stand for the ion's multiplets.", "dipole_and_polarisability": "ωB97M-V without its VV10 term, in PySCF, with all electrons in x2c-TZVPPall and diffuse functions. The polarisability is the electronic part alone, from the dipole in small static fields."}, "checks_against_measurements": ["On 1 measured peak cross section of a transition metal's compound, BEB on Hartree–Fock's levels is off by 0.30 Å² (2.0%), but that is too few to judge. BEB on G₀W₀'s levels is off by 9.7%.", "The rates, and the cross sections away from the peak, aren't checked.", "On 23 measured first photoelectron bands of transition metals' compounds (mostly closed shells), G₀W₀ is off by a mean of 0.25 eV (2.6%) and at most 0.7 eV, which passes the limit of 5% that was set beforehand. Their deeper levels aren't checked.", "On 16 measured polarisabilities (of hydrides, halides, three metallocenes and OsO4), ωB97M-V is off by a mean of 0.31 Å³ (3.6%), which passes the limit of 6% that was set beforehand, as do its trends. It had no case like this one, so this counts as unchecked."], "vertical_ionisation_energy_eV": {"ωB97M-V": 8.9, "PBE0-D3(BJ)": 8.71, "r²SCAN-D4": 8.54, "B2GP-PLYP-D3(BJ)": 8.76, "CCSD(T)": 8.76}, "Hartree–Fock_orbitals_[binding_eV,kinetic_eV,electrons]": [[11.2, 72.7, 1, "moved to the ionisation energy"], [11.7, 73.2, 1], [11.8, 61.9, 1], [12.1, 72.0, 2], [13.0, 61.2, 3], [13.1, 71.0, 2], [13.3, 67.8, 1], [13.5, 58.9, 2], [14.2, 66.2, 2], [14.5, 54.1, 1], [14.8, 64.0, 1], [15.2, 57.3, 1], [17.2, 46.7, 2], [17.7, 46.6, 2], [18.4, 62.0, 2], [18.8, 59.9, 2], [19.7, 55.6, 3], [20.1, 57.0, 1], [23.0, 49.2, 4], [36.4, 77.6, 4], [39.8, 68.2, 4], [58.7, 60.7, 2], [59.4, 59.6, 1], [63.1, 60.0, 3], [86.7, 37.4, 1], [90.1, 37.2, 1], [310.0, 436.1, 4], [559.8, 794.4, 8]], "BEB_cross_section_Å²": {"10 eV": 0.0536, "12 eV": 0.168, "15 eV": 0.991, "20 eV": 3.17, "30 eV": 7.25, "50 eV": 11.3, "70 eV": 12.7, "100 eV": 13.2, "200 eV": 11.5, "500 eV": 7.24, "1000 eV": 4.52}, "its_peak": {"eV": 96, "Å²": 13.2}, "BEB_rate_coefficient_for_Maxwellian_electrons_m³_per_s": {"kT = 2 eV": {"value": 1.6e-16, "with_the_methods'_highest_and_lowest_ionisation_energies": [1.6e-16, 1.8e-16]}, "kT = 3 eV": {"value": 1.5e-15, "with_the_methods'_highest_and_lowest_ionisation_energies": [1.5e-15, 1.6e-15]}, "kT = 5 eV": {"value": 1.2e-14, "with_the_methods'_highest_and_lowest_ionisation_energies": [1.2e-14, 1.2e-14]}, "kT = 10 eV": {"value": 7.1e-14, "with_the_methods'_highest_and_lowest_ionisation_energies": [7.1e-14, 7.2e-14]}}, "on_G₀W₀'s_levels": {"G₀W₀_levels_[binding_eV,kinetic_eV,electrons,make-up]": [[8.9, 70.2, 1, "90% Ru 4d"], [9.1, 70.9, 1, "96% Ru 4d"], [9.7, 71.3, 1, "89% Ru 4d"], [9.8, 61.5, 1, "66% Ru 4d"], [10.2, 73.5, 2, "78% Ru 4d"], [11.6, 67.7, 3, "98% O 2p"], [12.0, 62.5, 4, "88% O 2p"], [12.6, 66.0, 3, "76% O 2p, 21% Ru 4d"], [13.2, 55.7, 1, "64% O 2p"], [13.5, 57.4, 1, "50% O 2p, 21% Ru 4d"], [15.8, 46.4, 3, "60% O 2p, 35% C 2p"], [16.0, 46.3, 1, "56% O 2p, 31% C 2p"], [16.5, 63.7, 2, "76% O 2p"], [16.9, 60.9, 2, "66% O 2p"], [17.4, 59.2, 4, "56% O 2p"], [20.6, 48.9, 2, "24% C 2p, 21% O 2p"], [20.8, 47.1, 2, "23% O 2p, 23% C 2p"], [30.9, 79.2, 4, "68% O 2s, 26% C 2p"], [34.0, 68.8, 4, "54% O 2s, 24% C 2s"], [52.9, 60.5, 3, "99% Ru 4p", "DFT's"], [54.6, 60.4, 3, "99% Ru 4p", "DFT's"], [76.5, 37.5, 1, "98% Ru 4s", "DFT's"], [78.0, 37.5, 1, "98% Ru 4s", "DFT's"], [283.5, 435.5, 4, "99% C 1s", "DFT's"], [523.7, 793.8, 8, "100% O 1s", "DFT's"]], "BEB_cross_section_Å²": {"10 eV": 0.115, "12 eV": 0.662, "15 eV": 2.24, "20 eV": 5.24, "30 eV": 9.98, "50 eV": 14.4, "70 eV": 15.8, "100 eV": 16.1, "200 eV": 13.7, "500 eV": 8.5, "1000 eV": 5.28}, "its_peak": {"eV": 90, "Å²": 16.1}, "BEB_rate_coefficient_for_Maxwellian_electrons_m³_per_s": {"kT = 2 eV": 3.9e-16, "kT = 3 eV": 3e-15, "kT = 5 eV": 2e-14, "kT = 10 eV": 1e-13}, "agreement": "Its first level, at 8.89 eV, is within 1% of ωB97M-V's vertical ionisation energy. Its peak is 23% above that on Hartree–Fock's levels, and its rate at kT = 3 eV is 100% above theirs."}, "in_ωB97M-V": {"dipole_moment_D": 0.0, "mean_polarisability_Å³": 9.8}, "atoms_in_ωB97X-D3(BJ)_Å": "Ru 0.000 0.000 0.000; O 1.487 0.299 -1.435; C 0.753 -0.253 -2.303; O -0.383 -0.670 -1.940; H 1.091 -0.367 -3.340; O -1.485 -0.303 1.436; C -0.751 0.249 2.304; O 0.384 0.668 1.940; H -1.089 0.361 3.341", "run_times": ["ωB97X-D3(BJ) relaxations of a neutral species, with its vibrations, and its single points in four functionals and with spin–orbit coupling, and its ions at that structure, its Hartree–Fock orbitals and its dipole in small fields, in PySCF (9 atoms): 1,195 s on 8 vCPUs (AMD EPYC).", "ωB97X-D3(BJ) single points of a neutral and its cation, with the neutral's Hartree–Fock orbitals and G0W0 levels, in PySCF (9 atoms): 180 s on 4 vCPUs (Intel Xeon)."]}